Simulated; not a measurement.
{"material": "amorphous SiO₂/largely crystalline HfO₂ with an oxide layer of 75% Sc and 25% Zr", "family": "dipole layers between amorphous silica and largely crystalline hafnia", "design": {"dopant": "Sc", "codopant": "Zr", "share": 25}, "added_cations_1e14_per_cm2": {"Sc": 5.44, "Zr": 1.81}, "method": "Learned potentials made this structure. NEP89 quenched the two films, and PET-MAD relaxed them, and then, with every mass set to 25 u, melted the middle of the stack at 5000 K, held it at 3200 K for 4.5 ps, cooled it to 1400 K in 9 ps and then to 100 K, and relaxed it. r²SCAN at 500 eV (PAW, Γ point, dipole correction) then relaxed it for up to 12 steps, towards 0.12 eV/Å. Atoms tagged 0 stayed where the potentials put them, and those tagged 2 moved as one body. The undoped stacks' and crystalline oxides' values were calculated beforehand in the DFT code, with the same PAW files. A threshold shift is the vacuum step of a blank, which is the same stack with a layer of HfO₂, less this stack's.", "check_against_measurements": "This method missed its check: for six elements, differences between mean shifts were 0.32 V off, where 0.25 was allowed and predicting no change gives 0.44. That supports a large change's direction, and not its size. The other quantities are unchecked. Measured with Sc alone, in other stacks: −0.05 V for a whole film of its oxide, with fixed charge taken out (Adachi et al., ECS Transactions 11(4), 157, 2007). No measured shift was compared for Zr.", "limits": "There is no silicon channel, gate metal or fixed charge, and the layer was put at the interface by hand. The potentials have no explicit long-range electrostatics. PET-MAD's energies favour large dipoles more than r²SCAN's do, so it probably exaggerates differences between layers. The slab's free faces can set its gap. The melt's height is fixed by an assumed volume for each oxide, which the added thickness mostly repeats.", "note": "This is one small glass. Its step scatters from glass to glass by 0.6 to 1.2 V, depending on the layer, so only the mean of many is a prediction. A state's shares are as the DFT code divides it among the atoms, and another division would give other shares.", "zero_of_the_shifts": "The blank only adds HfO₂ to HfO₂, which should shift nothing, yet its vacuum step lies 0.26 ± 0.05 V from that of the stack with no layer, for an unknown cause. So the zero of these shifts is unsure by about that much, and those from the blank were mostly more negative than the measured ones. This layer's mean shift is negative from the blank and positive from the stack with no layer, so the calculation doesn't show which way it moves a threshold.", "threshold_shift_of_all_cells_V": {"mean": -0.124, "standard_error": 0.065, "cells": 127, "mean_from_the_stack_with_no_layer": 0.14}, "r2SCAN": {"vacuum_step_hafnia_less_silica_eV": -1.348, "slab_gap_eV": 4.178, "highest_filled_state_shares": {"Si": 0.0, "O": 0.93, "Hf": 0.07, "Sc": 0.01, "Zr": 0.0}, "lowest_empty_state_shares": {"Si": 0.0, "O": 0.39, "Hf": 0.6, "Sc": 0.0, "Zr": 0.0}, "threshold_shift_V": -0.447, "largest_force_left_eV_per_angstrom": 0.106, "dopants": {"Sc": {"effective_coordination_number": 5.0, "oxygen_bond_angstrom": 2.073, "share_of_its_oxygens_on_Si": 0.35, "share_of_its_oxygens_on_Hf": 0.65}, "Zr": {"effective_coordination_number": 4.49, "oxygen_bond_angstrom": 2.032, "share_of_its_oxygens_on_Si": 0.44, "share_of_its_oxygens_on_Hf": 0.56}}, "Si_O_Si_bridges": 44, "oxygens_on_one_Si": 9, "O_O_bonds": 0}, "structure_from_the_learned_potentials": {"cell_angstrom": [10.5, 10.5, 29.0], "elements": "Si O O Si O O Si O O O O O O O O O O O Si Si O Si O O O O Si Si O O Si O O Si Si O Si O Si Si O O O O Si Si O O O O O O O Si Si O O O Si Si Si O O Si O O O Si O O O Si O O O O Hf O O O O Hf O O O O Hf O O O O O O Hf O Hf O O Hf O O O O Hf Hf Hf Hf Hf O Hf Hf Hf Hf O Hf Hf Hf O Hf O O O O Hf O Hf O O O O O O O O O O Hf O O Hf O Hf O O O O O Sc O O O Sc Sc O O O O Zr Zr Sc O O O Sc Sc", "tags": "001001101000110110010000100110111011001001111000011011011100100101110101111211211112112222121222212212221121211121221122111221112212122211222112111111111111111111111", "positions_angstrom": [[9.808, 4.388, 6.245], [6.827, 3.411, 8.039], [9.966, 6.719, 12.232], [0.954, 9.727, 6.692], [6.502, 7.398, 5.696], [4.937, 6.645, 10.103], [2.908, 4.391, 9.2], [2.878, 5.903, 8.601], [8.723, 7.519, 10.011], [0.759, 0.532, 5.707], [5.803, 4.938, 6.248], [9.678, 7.114, 7.7], [4.963, 5.31, 12.476], [3.919, 1.597, 11.689], [9.866, 4.404, 7.86], [3.186, 8.419, 9.536], [9.219, 1.72, 12.091], [4.779, 7.23, 7.534], [6.358, 0.833, 6.68], [8.599, 0.378, 11.416], [8.28, 4.0, 5.851], [10.03, 7.358, 6.137], [0.396, 3.266, 5.752], [7.738, 0.859, 7.579], [6.379, 4.372, 10.469], [0.888, 8.255, 6.011], [6.811, 3.658, 6.442], [9.335, 9.176, 13.798], [2.627, 9.514, 12.122], [4.859, 0.7, 7.396], [0.15, 4.357, 9.221], [2.959, 7.026, 11.746], [2.946, 3.01, 13.931], [3.263, 0.778, 7.831], [5.841, 3.295, 9.362], [2.755, 3.768, 10.733], [3.914, 7.117, 8.877], [10.159, 9.804, 7.714], [5.635, 1.408, 11.886], [6.037, 6.415, 6.892], [4.265, 3.652, 8.858], [0.111, 3.663, 13.027], [5.848, 1.895, 10.188], [1.548, 3.809, 8.615], [4.603, 6.76, 11.684], [0.844, 1.93, 6.557], [7.196, 6.24, 8.05], [6.655, 10.052, 5.699], [10.175, 5.834, 5.57], [1.388, 1.754, 11.57], [0.805, 8.246, 10.561], [2.39, 1.992, 7.12], [9.342, 9.683, 12.234], [2.76, 2.105, 10.707], [7.415, 8.677, 6.094], [4.865, 8.379, 15.062], [10.12, 3.361, 10.37], [2.96, 1.157, 9.399], [9.21, 0.554, 8.226], [8.287, 7.394, 8.468], [10.49, 2.645, 11.77], [6.299, 2.237, 5.836], [8.869, 8.301, 5.449], [2.353, 8.418, 10.98], [10.222, 1.77, 7.757], [0.261, 5.8, 9.907], [7.01, 0.355, 11.798], [6.356, 4.334, 12.095], [7.6, 8.695, 7.736], [8.976, 0.377, 9.83], [2.43, 9.941, 7.36], [10.169, 7.092, 10.704], [7.711, 3.228, 18.634], [2.749, 9.917, 14.768], [6.235, 5.79, 19.856], [6.245, 8.987, 23.54], [6.258, 4.269, 17.325], [2.54, 7.812, 19.383], [2.747, 8.99, 23.541], [10.08, 2.566, 19.179], [1.725, 8.201, 16.647], [0.954, 1.076, 19.319], [6.954, 2.806, 16.135], [4.491, 6.584, 21.537], [9.867, 7.76, 19.141], [4.378, 0.323, 17.744], [4.49, 2.586, 23.113], [9.743, 6.548, 23.498], [0.993, 9.309, 21.728], [2.743, 3.735, 23.551], [4.446, 5.595, 17.814], [6.241, 1.293, 23.484], [8.103, 0.496, 17.775], [2.744, 10.424, 22.008], [0.986, 1.338, 21.528], [6.245, 10.424, 22.011], [4.489, 1.334, 21.528], [2.498, 4.336, 16.105], [9.745, 10.428, 22.014], [9.745, 8.992, 23.546], [9.7, 5.266, 19.865], [4.494, 9.307, 21.722], [7.994, 1.337, 21.532], [4.495, 7.84, 23.118], [2.961, 4.244, 18.116], [8.229, 1.5, 19.481], [0.991, 2.586, 23.118], [3.878, 4.666, 14.443], [6.238, 3.735, 23.541], [0.888, 6.668, 19.456], [8.09, 6.766, 19.326], [9.533, 4.118, 17.996], [7.996, 7.84, 23.119], [5.119, 0.47, 13.277], [6.242, 5.175, 22.017], [2.742, 5.176, 22.024], [4.443, 6.781, 19.394], [9.354, 10.487, 14.867], [0.994, 7.842, 23.123], [9.741, 1.296, 23.489], [2.447, 2.514, 19.017], [4.821, 3.156, 18.34], [5.167, 7.987, 12.539], [9.743, 5.178, 22.024], [7.997, 6.586, 21.536], [0.953, 9.994, 15.602], [9.745, 0.158, 19.953], [6.244, 0.527, 19.665], [7.994, 4.06, 21.731], [7.998, 9.309, 21.726], [2.813, 5.314, 19.871], [2.744, 6.547, 23.494], [2.751, 0.086, 19.868], [2.739, 1.293, 23.479], [0.993, 4.062, 21.736], [6.247, 6.545, 23.489], [6.226, 9.796, 17.765], [10.465, 5.25, 15.152], [4.489, 4.058, 21.726], [7.992, 2.589, 23.118], [9.741, 3.737, 23.55], [4.302, 1.456, 19.327], [1.146, 1.299, 14.652], [0.989, 6.589, 21.54], [9.82, 2.804, 16.405], [6.691, 10.323, 15.819], [0.956, 5.307, 17.884], [1.404, 6.324, 15.923], [6.018, 2.846, 12.633], [7.621, 4.929, 12.819], [2.794, 6.361, 14.442], [2.878, 0.956, 13.441], [2.891, 9.248, 18.019], [0.218, 8.502, 14.345], [7.957, 8.378, 14.003], [4.75, 8.395, 18.258], [8.011, 5.513, 17.643], [8.224, 1.377, 16.006], [6.148, 9.327, 14.049], [0.974, 3.243, 14.928], [1.204, 0.145, 17.56], [7.253, 8.353, 18.618], [5.411, 4.732, 15.566], [3.319, 8.236, 13.822], [9.429, 5.351, 13.438]]}, "structure_after_r2SCAN": {"cell_angstrom": [10.5, 10.5, 29.0], "elements": "Si O O Si O O Si O O O O O O O O O O O Si Si O Si O O O O Si Si O O Si O O Si Si O Si O Si Si O O O O Si Si O O O O O O O Si Si O O O Si Si Si O O Si O O O Si O O O Si O O O O Hf O O O O Hf O O O O Hf O O O O O O Hf O Hf O O Hf O O O O Hf Hf Hf Hf Hf O Hf Hf Hf Hf O Hf Hf Hf O Hf O O O O Hf O Hf O O O O O O O O O O Hf O O Hf O Hf O O O O O Sc O O O Sc Sc O O O O Zr Zr Sc O O O Sc Sc", "tags": "001001101000110110010000100110111011001001111000011011011100100101110101111211211112112222121222212212221121211121221122111221112212122211222112111111111111111111111", "positions_angstrom": [[9.808, 4.388, 6.245], [6.827, 3.411, 8.039], [9.943, 6.694, 12.242], [0.954, 9.727, 6.692], [6.502, 7.398, 5.696], [4.974, 6.62, 10.036], [2.903, 4.398, 9.192], [2.878, 5.903, 8.601], [8.724, 7.501, 10.014], [0.759, 0.532, 5.707], [5.803, 4.938, 6.248], [9.678, 7.114, 7.7], [4.921, 5.254, 12.358], [3.919, 1.666, 11.601], [9.866, 4.404, 7.86], [3.195, 8.427, 9.513], [9.239, 1.667, 12.133], [4.779, 7.23, 7.534], [6.358, 0.833, 6.68], [8.652, 0.326, 11.408], [8.28, 4.0, 5.851], [10.03, 7.358, 6.137], [0.396, 3.266, 5.752], [7.738, 0.859, 7.579], [6.378, 4.312, 10.437], [0.888, 8.255, 6.011], [6.811, 3.658, 6.442], [9.403, 9.036, 13.733], [2.638, 9.511, 12.065], [4.859, 0.7, 7.396], [0.13, 4.335, 9.224], [2.999, 7.014, 11.676], [2.964, 2.969, 13.709], [3.263, 0.778, 7.831], [5.834, 3.254, 9.331], [2.747, 3.823, 10.732], [3.914, 7.117, 8.877], [10.159, 9.804, 7.714], [5.622, 1.353, 11.771], [6.037, 6.415, 6.892], [4.265, 3.652, 8.858], [0.044, 3.729, 12.954], [5.87, 1.819, 10.108], [1.538, 3.784, 8.637], [4.632, 6.723, 11.603], [0.844, 1.93, 6.557], [7.196, 6.24, 8.05], [6.655, 10.052, 5.699], [10.175, 5.834, 5.57], [1.344, 1.798, 11.474], [0.809, 8.201, 10.557], [2.39, 1.992, 7.12], [9.384, 9.59, 12.176], [2.731, 2.156, 10.661], [7.415, 8.677, 6.094], [5.062, 8.545, 14.946], [10.022, 3.332, 10.329], [2.941, 1.167, 9.383], [9.21, 0.554, 8.226], [8.287, 7.394, 8.468], [10.449, 2.66, 11.733], [6.299, 2.237, 5.836], [8.869, 8.301, 5.449], [2.358, 8.398, 10.945], [10.222, 1.77, 7.757], [0.258, 5.765, 9.93], [7.06, 0.302, 11.776], [6.31, 4.268, 12.052], [7.6, 8.695, 7.736], [9.006, 0.375, 9.828], [2.43, 9.941, 7.36], [10.161, 7.059, 10.711], [7.797, 3.741, 18.191], [2.762, 9.871, 14.771], [6.352, 6.198, 19.294], [6.36, 9.445, 22.987], [6.384, 4.724, 16.942], [2.742, 8.302, 19.085], [2.862, 9.448, 22.989], [10.19, 3.041, 18.561], [1.516, 8.325, 16.747], [1.055, 1.591, 18.838], [7.434, 3.435, 15.687], [4.607, 7.043, 20.985], [9.933, 8.285, 18.826], [4.493, 0.76, 17.218], [4.605, 3.045, 22.561], [9.858, 7.006, 22.946], [1.109, 9.767, 21.176], [2.858, 4.193, 22.999], [4.53, 6.028, 17.271], [6.356, 1.752, 22.932], [8.081, 1.019, 17.234], [2.859, 10.882, 21.456], [1.101, 1.797, 20.976], [6.361, 10.883, 21.459], [4.604, 1.792, 20.975], [2.406, 4.362, 15.768], [9.86, 10.887, 21.462], [9.86, 9.45, 22.994], [9.798, 5.737, 19.243], [4.61, 9.765, 21.17], [8.109, 1.796, 20.98], [4.61, 8.299, 22.566], [3.072, 4.654, 17.666], [8.352, 1.995, 18.938], [1.106, 3.045, 22.566], [3.744, 4.706, 14.219], [6.353, 4.194, 22.989], [1.03, 7.243, 18.831], [8.229, 7.194, 18.802], [9.627, 4.591, 17.304], [8.111, 8.299, 22.566], [5.052, 0.336, 13.038], [6.357, 5.633, 21.465], [2.857, 5.634, 21.471], [4.55, 7.196, 18.887], [9.447, 10.388, 14.713], [1.109, 8.301, 22.571], [9.857, 1.754, 22.936], [2.6, 2.949, 18.587], [4.969, 3.596, 17.932], [5.26, 7.929, 12.427], [9.859, 5.636, 21.472], [8.112, 7.045, 20.984], [0.906, 10.078, 15.469], [9.848, 0.649, 19.404], [6.36, 0.912, 19.168], [8.109, 4.519, 21.179], [8.113, 9.768, 21.174], [2.918, 5.782, 19.346], [2.859, 7.006, 22.942], [2.88, 0.533, 19.348], [2.855, 1.752, 22.927], [1.108, 4.52, 21.184], [6.362, 7.003, 22.936], [6.341, 10.205, 17.256], [10.178, 5.344, 15.265], [4.604, 4.516, 21.174], [8.107, 3.047, 22.566], [9.856, 4.196, 22.998], [4.446, 1.874, 18.816], [1.155, 1.227, 14.304], [1.105, 7.048, 20.988], [10.008, 2.79, 15.973], [6.803, 10.698, 15.274], [1.08, 5.702, 17.425], [1.174, 6.704, 15.549], [6.064, 2.755, 12.565], [7.545, 4.928, 12.761], [2.792, 6.541, 14.34], [2.931, 0.91, 13.326], [3.036, 9.687, 17.677], [0.266, 8.328, 14.329], [8.045, 8.222, 13.943], [4.875, 8.851, 17.855], [8.093, 5.997, 17.092], [8.302, 1.737, 15.415], [6.314, 9.341, 13.792], [1.05, 3.153, 14.717], [1.341, 0.5, 17.181], [7.416, 8.74, 17.926], [5.315, 4.668, 15.216], [3.49, 8.322, 13.736], [9.275, 5.382, 13.464]]}, "run_times": ["melt and quench of 2 cells with the learned potential PET-MAD, 64 runs (165 atoms): 1,986 to 4,777 s each on 4 vCPUs (AMD EPYC, Intel Xeon).", "r²SCAN relaxation, 128 runs (165 atoms): 116 to 967 s each on 16 vCPUs (AMD EPYC, Intel Xeon).", "HSE06 single point, 4 runs (165 atoms): 430 to 681 s each on 16 vCPUs (AMD EPYC)."]}